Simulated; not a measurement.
{"formula": "ScUS3", "space_group": "Cmcm", "property": "Bader charges", "method": {"name": "r²SCAN, with Bader's analysis of the density", "program": "our DFT code", "known_error": "In our tests on over 100 crystals, our DFT code's and VASP's mean charges of an element differed by 0.01 e in the median, and by about 0.3 e at most, in perchlorates, where our DFT code's match a calculation with all the electrons."}, "notes": ["A Bader charge is not an oxidation state: in a salt it's usually smaller, and in an alloy it also counts how the atoms share the space.", "Our own script averages the atoms' charges, and gives any maximum of the density on a bond between two like atoms of a non-metal or metalloid to those atoms.", "The values leave out spin–orbit coupling.", "The remaining notes are on the crystal's structure and ground state.", "A partly filled 5f shell has several states in r²SCAN, and a calculation can end in one that is up to 0.1 eV per atom above the lowest, with another gap and another ranking of the magnetic orders.", "The ground state's moments on uranium are the spins alone, without the orbital moments that spin–orbit coupling brings. The real moments on uranium, and their order, may be quite different, or they may vanish.", "r²SCAN puts the filled 5f levels of uranium too high and the empty ones too low, so the real gap may be much wider than r²SCAN's.", "The ground state's two gaps alone don't show whether spin–orbit coupling has inverted the bands.", "r²SCAN can choose the wrong magnetic order, or give one to a crystal that really has none."], "values": {"mean_charges_e": {"Sc": 1.84, "U": 1.96, "S": -1.27}, "mean_basin_volumes_Å3": {"Sc": 10.1, "U": 20.2, "S": 25.2}}, "structure": {"cell": {"a": 3.76, "b": 12.221, "c": 9.224}, "sites": [["Sc", "4a", 0, 0, 0], ["U", "4c", 0, 0.2526, 0.25], ["S", "4c", 0, 0.9192, 0.25], ["S", "8f", 0, 0.3596, 0.5605]], "relaxed_in": "r²SCAN", "starting_structure": "a calculated one from the Materials Project"}, "ground_state": {"method": "r²SCAN", "program": "our DFT code", "energy_above_hull_meV_per_atom": 0, "magnetic_order": "antiferromagnetic"}, "run_times": {"this_property": ["Our DFT code, r²SCAN single point with Bader charges (20 atoms, 216 k-points, spin-polarised): 69 s on 16 vCPUs (AMD EPYC)."]}}